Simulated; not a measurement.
{"formula": "CuB2O4", "space_group": "I-42d", "property": "lattice thermal conductivity", "of": {"temperature_K": 300}, "method": {"name": "the phonons' Boltzmann equation with three-phonon, four-phonon and isotope scattering but none by spins, and wave-like tunnelling between branches, on forces from r²SCAN", "program": "The DFT code, phono3py 4.13 and FourPhonon 1.3, with our own scripts for the force constants", "known_error": "Our test against measurement left out runs that failed such a check."}, "notes": ["An element's sites are numbered in the order in which the structure lists them.", "Wavevectors q are in the reciprocal axes of the conventional cell.", "The remaining notes are on the crystal's structure and ground state.", "r²SCAN can choose the wrong magnetic order, or give one to a crystal that really has none."], "caution": "Some of these results are doubtful; see the notes after them.", "values": {"conductivity_W_per_m_K": null}, "structure": {"cell": {"a": 11.483, "c": 5.626}, "sites": [["Cu", "4a", 0, 0, 0], ["Cu", "8d", 0.4182, 0.25, 0.125], ["B", "8d", 0.9995, 0.25, 0.125], ["B", "16e", 0.1477, 0.6851, 0.4473], ["O", "8d", 0.2528, 0.25, 0.125], ["O", "8d", 0.5837, 0.25, 0.125], ["O", "16e", 0.0697, 0.6588, 0.2448], ["O", "16e", 0.074, 0.1879, 0.2979]], "relaxed_in": "r²SCAN", "starting_structure": "a measured one from the Crystallography Open Database"}, "ground_state": {"method": "r²SCAN", "program": "dft", "energy_above_hull_meV_per_atom": 0, "magnetic_order": "ferrimagnetic", "kind_of_order_is_decided_in_this_method": false}, "notes_on_the_results": {"notes": ["The conductivity isn't settled, since the mesh of phonons is too coarse for it.", "The solution itself came to 24.0 W/(m K), as a mean over directions. That and the figures below may be far off, and count as no values. The force constants were fitted to the forces in 36 randomly displaced supercells, with Born charges found by perturbation theory with PBEsol+U, on the crystal as relaxed in that, with a U of 7 eV on Cu.", "By direction, the solution came to 21.5 W/(m K) in the plane of a and b, and 28.9 along c.", "The forces are those of the ferrimagnetic state that was calculated, at 0 K. Its spins then have less symmetry than the crystal, so the fit averages the force constants over their domains, and misses the harmonic forces by 0.3%. Heat that the spins carry is left out, and so is their scattering of phonons. That scattering would lower the lattice's part, above all where the spins are disordered. In our test at 300 K, MnF₂, MnO and MnTe, and NiO and Fe₂O₃ with a U, came out at 0.7 to 1.4 times their measured conductivities, but Cr₂O₃ at 3.4 times.", "The heat capacity is 2.47 MJ/(m³ K). In displacements as large as classical thermal motion's, the cubic forces are 10% of the harmonic ones. The strongest bonds set that figure, which says little of a loosely held atom. Over all the modes, most of which carry little heat, the phonons' widths are on average 0.5% of their frequencies. Four-phonon collisions make 3% of the scattering of those that carry the heat.", "Half of the heat is carried by phonons below 78 cm⁻¹, and nine tenths below 180, in a spectrum that reaches 1195. Half is carried by free paths of over 240 nm, in modes that hold 0.36% of the heat capacity. Half is carried by phonons that are faster than 4.7 km/s, and half by those that live longer than 36 ps. These medians follow whichever modes still carry the heat, so more scattering can raise them.", "By frequency, in steps of 50 cm⁻¹ from zero, the shares of the heat are 30, 41, 15, 6, 2 and 1%, with 5% above 300. By branch, counted from the lowest at each wavevector, the first 6 carry 36, 32, 15, 1, 1 and 0%, and the other 120 together 15%.", "These are the 8 modes with the largest shares of the heat on this mesh of 126 wavevectors, each with its number of equivalent wavevectors, its frequency, speed and lifetime, and their joint share: branch 2 at q = (1/3, 0, 0), ×4, 49 cm⁻¹, 4.8 km/s, 140 ps, 9.7%; branch 1 at q = (1/3, 0, 1/7), ×8, 64 cm⁻¹, 4.7 km/s, 72 ps, 7.6%; branch 1 at q = (1/3, 0, 0), ×4, 46 cm⁻¹, 4.6 km/s, 110 ps, 7.2%; branch 3 at q = (1/3, 0, 0), ×4, 90 cm⁻¹, 7.9 km/s, 36 ps, 6.6%; branch 2 at q = (0, 0, 1/7), ×2, 44 cm⁻¹, 5.1 km/s, 200 ps, 6.3%; branch 1 at q = (0, 0, 1/7), ×2, 44 cm⁻¹, 5.1 km/s, 200 ps, 6.3%; branch 2 at q = (1/3, 0, 1/7), ×8, 69 cm⁻¹, 5.0 km/s, 34 ps, 4.1%; branch 1 at q = (1/3, 1/3, 0), ×4, 70 cm⁻¹, 4.8 km/s, 69 ps, 4.0%. The modes nearest Γ also stand for the longer waves that the mesh misses, so their shares, and those of the lowest frequencies, depend on the mesh.", "It would be 2% higher without four-phonon scattering, 3% higher with one isotope of each element, and 1% higher by relaxation times. Tunnelling between modes gives 4% of it, or 0.86 W/(m K), which is left out of the shares of the heat above. Our own correction for the longest sound waves, which phono3py's mesh samples poorly, gives 24% of the conductivity. In grains of 100 nm, whose walls scatter every phonon, it is 8.89 W/(m K), or 37% as much. Of the heat in those grains, tunnelling aside, half is carried below 116 cm⁻¹ and nine tenths below 338, and the lowest three branches carry 56%. With the bulk crystal's tunnelling, the conductivity within such a grain is 7.85 W/(m K) along a, 7.85 along b and 11.0 along c. Tunnelling isn't calculated again for the mean values without four-phonon scattering, with one isotope of each element and in grains, but is held at 0.86 W/(m K).", "By the fitted force constants, the lowest optical mode at Γ is 110 cm⁻¹, moving the atoms mostly perpendicular to c, with 73% of its kinetic energy on Cu (73% on Cu2) and 22% on O (10% on O4); and the lowest mode of the waves that double the cell, at q = (1/2, 1/2, 0), is 100 cm⁻¹, with 60% of its kinetic energy on Cu (43% on Cu2 and 16% on Cu1) and 31% on O (11% on O3 and 10% on O4).", "A separate calculation of its harmonic spectrum, by frozen waves, found no imaginary mode at its own wavevectors.", "The remaining notes are on the crystal's structure and ground state.", "The magnetic order is undecided, since the lowest states are too close to rank with confidence.", "The gap depends on the order: in r²SCAN and on the same k-points, another state, with opposed spins and no net moment, has a gap that is 0.13 eV wider.", "Without a U, the gap in r²SCAN of a compound with moments on an open d shell can be several times too narrow."]}, "run_times": {"this_property": ["Drawing of randomly displaced supercells: 4 s on 4 vCPUs (Intel Xeon).", "r²SCAN single point, 40 runs (spin-polarised): from 25 s (126 atoms, 4 k-points) to 2.9 min (210 atoms, 9 k-points) on 16 vCPUs (AMD EPYC), summing to 46 min.", "PBEsol+U single point, 2 runs (42 atoms, 24 k-points, spin-polarised): 24 to 26 s each on 4 vCPUs (Intel Xeon).", "PBEsol+U single point (42 atoms, 160 k-points, spin-polarised): 31 s on 16 vCPUs (AMD EPYC).", "PBEsol+U search for the lowest filling of the orbitals (42 atoms, 3×3×3 k-mesh, spin-polarised, light settings): 48 s on 4 vCPUs (Intel Xeon).", "PBEsol+U relaxation (42 atoms, 24 k-points, spin-polarised, 4 steps): 13 s on 16 vCPUs (AMD EPYC).", "PBEsol+U single point with band energies, 2 runs (42 atoms, 160 k-points, spin-polarised): 57 s (bands at 12 k-points) and 72 s (bands at 37 k-points) on 16 vCPUs (Intel Xeon).", "PBEsol+U DFPT permittivity and Born charges with their ground state (42 atoms, 45 k-points, 96-point k-mesh for the field's response in a reduced basis, spin-polarised): 12 min on 16 vCPUs (AMD EPYC).", "phono3py and FourPhonon, phonon Boltzmann transport with three-phonon scattering and randomly sampled four-phonon processes, after a fit of force constants to given forces (42 atoms, 126 three-phonon q-points): 7.0 min on 16 vCPUs (AMD EPYC).", "Together these used 18 vCPU-hours."]}}